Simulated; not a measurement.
{"formula": "ScCoRhGa", "space_group": "F-43m", "property": "Bader charges", "method": {"name": "r²SCAN, with Bader's analysis of the density", "program": "our DFT code", "known_error": "In our tests on over 100 crystals, our DFT code's and VASP's mean charges of an element differed by 0.01 e in the median, and by about 0.3 e at most, in perchlorates, where our DFT code's match a calculation with all the electrons."}, "notes": ["A Bader charge is not an oxidation state: in a salt it's usually smaller, and in an alloy it also counts how the atoms share the space.", "Our own script averages the atoms' charges, and gives any maximum of the density on a bond between two like atoms of a non-metal or metalloid to those atoms.", "Electrons between the atoms, as in an electride, count as an atom's unless the density has a maximum there.", "The remaining notes are on the crystal's structure and ground state.", "r²SCAN puts the magnetic metals Cr, Fe and Co too low in energy beside many of their compounds, so one that has been made can seem unstable, most of all where that element is among its competing phases.", "r²SCAN can give a metal moments that are too large, or that the real one lacks, and can choose the wrong order."], "caution": "The crystal's structure or ground state is in some doubt; see the notes after the results.", "structure": {"cell": {"a": 6.092}, "sites": [["Sc", "4a", 0, 0, 0], ["Co", "4c", 0.25, 0.25, 0.25], ["Rh", "4d", 0.75, 0.75, 0.75], ["Ga", "4b", 0.5, 0.5, 0.5]], "relaxed_in": "r²SCAN", "starting_structure": "a calculated one from the Open Quantum Materials Database"}, "values": {"mean_charges_e": {"Sc": 1.52, "Co": -0.43, "Rh": -1.2, "Ga": 0.11}, "mean_basin_volumes_Å3": {"Sc": 9.4, "Co": 14.2, "Rh": 19.2, "Ga": 13.6}}, "ground_state": {"method": "r²SCAN", "program": "our DFT code", "energy_above_hull_meV_per_atom": 47, "magnetic_order": "antiferromagnetic"}, "notes_on_the_results": {"notes": ["The remaining notes are on the crystal's structure and ground state.", "In its magnetic order, a distortion strains the crystal by up to 0.4%, which is averaged out in the structure that is given."]}, "run_times": {"this_property": ["Our DFT code, r²SCAN single point with Bader charges, 2 runs (16 atoms, 1,024 k-points, spin-polarised): 3.0 to 4.8 min each on 16 vCPUs (AMD EPYC)."]}}